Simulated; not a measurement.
{"formula": "NiIr4ZnGa2", "space_group": "P4/mmm", "property": "optical response and colour of a metal", "method": {"name": "r²SCAN", "program": "dft", "known_error": "In our tests on 21 metals, its reflectance near 633 nm missed the measured one by 4 percentage points in the median, but by 19 to 28 in copper, TiN and AuAl₂, and in an earlier test by 38 in VN."}, "notes": ["The spectrum is that of independent particles, without local fields or spin–orbit coupling. The free electrons' damping isn't calculated, but taken as 0.1 eV. The transitions between bands are smeared by 0.1 eV, and their lifetimes, which would smooth peaks and dips, are left out.", "A reflectance is a flat surface's at normal incidence, and the colour is that of its mirror reflection in daylight. They and ε are means over polarisations. The film is free-standing and has that mean ε, and the sunlight is AM1.5G. The sphere is far smaller than the wavelength, and a value for a range is a mean over photon energy.", "These are the figures of the magnetic order that is given, and can change much with that order. The plasma energy and colour can be far off if the moments are false.", "The lowest plasmon is taken as the first energy at which ε₁ rises through zero with an ε₂ under 2, or under 5 if that zero is sharp. The strongest peak of energy loss can lie far higher. Over 8 eV ε₁ often grazes zero, so the plasmon can be many eV wide, and another zero could have counted. Its energy hasn't been tested against measurement.", "The remaining notes are on the crystal's structure and ground state.", "r²SCAN can give a metal moments that are too large, or that the real one lacks, and can choose the wrong order."], "structure": {"cell": {"a": 4.238, "c": 5.974}, "sites": [["Ni", "1a", 0, 0, 0], ["Ir", "4i", 0, 0.5, 0.2454], ["Zn", "1d", 0.5, 0.5, 0.5], ["Ga", "1b", 0, 0, 0.5], ["Ga", "1c", 0.5, 0.5, 0]], "relaxed_in": "r²SCAN", "starting_structure": "a calculated one from the Open Quantum Materials Database"}, "values": {"unscreened_plasma_energy_of_free_electrons_eV": 5.09, "least_unscreened_plasma_energy_over_polarisations_eV": 4.85, "polarisation_of_plasmon_and_onset": "none, as they are those of the mean ε", "lowest_plasmon_eV": 20.32, "interband_onset_eV": null, "reflectance_percent": {"450 nm": 53, "550 nm": 54, "633 nm": 55, "650 nm": 54}, "permittivity_at_633_nm": {"ε1": 2.3, "ε2": 23}, "interband_ε2": {"0.5 eV": 24, "0.75 eV": 20, "1 eV": 28, "1.25 eV": 34, "1.5 eV": 26, "2 eV": 23, "3 eV": 15, "5 eV": 6.7}, "colour_CIELAB": {"L*": 78, "a*": 1, "b*": 1, "C*": 1}, "sunlight_absorbed_by_an_opaque_piece_percent": 43, "daylight_through_a_10_nm_film_percent": 21, "width_of_hyperbolic_range_eV": 0.0, "absorption_of_a_small_sphere_in_water_um2_per_um3": {"400 to 700 nm": 13, "700 to 1350 nm": 4.9}, "mean_interband_ε2_from_800_to_2500_nm": 26}, "ground_state": {"method": "r²SCAN", "program": "dft", "energy_above_hull_meV_per_atom": 19, "magnetic_order": "ferromagnetic"}, "notes_on_the_results": {"notes": ["The free electrons' plasma energy is 5.09 eV (5.2 across c and 4.9 along c). The mean ε₁ first rises through zero at 0.87 eV, but with an ε₂ of 28 that is too damped to count as a plasmon. The lowest zero that is sharp, or has little loss, is the plasmon at 20.32 eV.", "Up to 8 eV, the mean ε₂ of the transitions between bands has a local peak of 34 at 1.2 eV. It is already over 1 at 0.3 eV, the lowest energy that is looked at, so no onset is given. A clear window, in which it stays under 1 just above the plasmon, is looked for only where the plasmon lies under 5 eV.", "The absorption of a small sphere of it in water has no strong, clear peak between 0.5 and 5 eV, but rises to 67 μm² per μm³ by 5 eV. The sphere's plasmon needs ε₁ near −3.5 and a small ε₂.", "From 1.27 eV to 1.66 eV, ε₁ is negative for one polarisation and positive for another, and that is the widest of several such stretches. But to count as hyperbolic it has to be larger in size than ε₂ in both, and no such range is 0.05 eV wide. Within that stretch it comes nearest at 1.45 eV, where ε is 2.4 + 27i across c and −4.2 + 30i along c."]}, "run_times": {"this_property": ["r²SCAN single point with independent-particle optics (8 atoms, 864 k-points, 124 bands, k·p interpolation between the k-points, spin-polarised): 3.9 min on 4 vCPUs (AMD EPYC)."]}}